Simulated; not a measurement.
{"formula": "AgSn2", "space_group": "I4/mcm", "property": "optical response and colour of a metal", "method": {"name": "r²SCAN", "program": "dft", "known_error": "In our tests on 21 metals, its reflectance near 633 nm missed the measured one by 4 percentage points in the median, but by 19 to 28 in copper, TiN and AuAl₂, and in an earlier test by 38 in VN."}, "notes": ["The spectrum is that of independent particles, without local fields or spin–orbit coupling. The free electrons' damping isn't calculated, but taken as 0.1 eV. The transitions between bands are smeared by 0.1 eV, and their lifetimes, which would smooth peaks and dips, are left out.", "A reflectance is a flat surface's at normal incidence, and the colour is that of its mirror reflection in daylight. They and ε are means over polarisations. The film is free-standing and has that mean ε, and the sunlight is AM1.5G. The sphere is far smaller than the wavelength, and a value for a range is a mean over photon energy.", "r²SCAN puts the filled d bands of Ag too high, so any transitions from them begin too low, in a true metal by some tenths of an eV.", "The lowest plasmon is taken as the first energy at which ε₁ rises through zero with an ε₂ under 2, or under 5 if that zero is sharp. The strongest peak of energy loss can lie far higher. Over 8 eV ε₁ often grazes zero, so the plasmon can be many eV wide, and another zero could have counted. Its energy hasn't been tested against measurement.", "The remaining notes are on the crystal's structure and ground state.", "r²SCAN puts grey tin, the reference for Sn, about 0.1 eV per atom too far below white tin, the metal (against the real difference in Mehl et al., arXiv:2010.07168). So a metal's formation energy can be about 0.1 eV too high for each Sn atom, as our fit to measured intermetallics also finds, with a wide scatter. That changes its energy above the hull only where elemental Sn is a competing phase."], "caution": "The crystal's structure or ground state is in some doubt; see the notes after the results.", "values": {"unscreened_plasma_energy_of_free_electrons_eV": 7.11, "least_unscreened_plasma_energy_over_polarisations_eV": 7.01, "polarisation_of_plasmon_and_onset": "none, as they are those of the mean ε", "lowest_plasmon_eV": 12.16, "interband_onset_eV": null, "reflectance_percent": {"450 nm": 75, "550 nm": 76, "633 nm": 78, "650 nm": 78}, "permittivity_at_633_nm": {"ε1": -27, "ε2": 27}, "interband_ε2": {"0.5 eV": 109, "0.75 eV": 106, "1 eV": 63, "1.25 eV": 39, "1.5 eV": 34, "2 eV": 25, "3 eV": 12, "5 eV": 3.0}, "plasmonic_quality_−ε1/ε2_at_633_nm": 0.98, "colour_CIELAB": {"L*": 90, "a*": 0, "b*": 1, "C*": 1}, "sunlight_absorbed_by_an_opaque_piece_percent": 21, "daylight_through_a_10_nm_film_percent": 14, "width_of_hyperbolic_range_eV": 0.0, "absorption_of_a_small_sphere_in_water_um2_per_um3": {"400 to 700 nm": 8.4, "700 to 1350 nm": 2.3}, "mean_interband_ε2_from_800_to_2500_nm": 68}, "structure": {"cell": {"a": 6.981, "c": 5.836}, "sites": [["Ag", "4a", 0, 0, 0.25], ["Sn", "8h", 0.1565, 0.6565, 0]], "relaxed_in": "r²SCAN", "starting_structure": "a calculated one from the Alexandria database"}, "ground_state": {"method": "r²SCAN", "program": "dft", "energy_above_hull_meV_per_atom": 144, "magnetic_order": "none"}, "notes_on_the_results": {"notes": ["The free electrons' plasma energy is 7.11 eV (7.0 across c and 7.3 along c). With the transitions between bands, the lowest plasmon lies at 12.16 eV, where the mean ε₁ rises through zero and ε₂, with the free electrons' part, is 0.56.", "The mean ε₂ of the transitions between bands is already over 1 at 0.3 eV, the lowest energy that is looked at, so no onset is given. A clear window, in which it stays under 1 just above the plasmon, is looked for only where the plasmon lies under 5 eV.", "At 633 nm, depending on the polarisation, it reflects 80% across c and 75% along c, a contrast of 5 points.", "The absorption of a small sphere of it in water has no strong, clear peak between 0.5 and 5 eV, but rises to 127 μm² per μm³ by 5 eV. The sphere's plasmon needs ε₁ near −3.5 and a small ε₂.", "The remaining notes are on the crystal's structure and ground state.", "The crystal's relaxation began in space group C2/m with 6 atoms in the primitive cell, and ended within 0.03 Å of the higher symmetry of space group I4/mcm.", "Another structure of this formula, one built by analogy with a form of AuSn₂, in space group Pbca, lies 6 meV per atom below the crystal."]}, "run_times": {"this_property": ["r²SCAN single point with independent-particle optics (6 atoms, 8×8×8 k-mesh, 91 bands, k·p interpolation between the k-points): 1.9 min on 4 vCPUs (AMD EPYC)."]}}